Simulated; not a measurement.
{"formula": "NbHPo2", "space_group": "R3m", "property": "orbital make-up of the electronic states", "method": {"name": "r²SCAN+rVV10, with Löwdin's projections of the states", "program": "our DFT code", "known_error": "In our tests on 61 crystals, our DFT code and VASP agreed within 0.05 eV on a centre and 1 point on a share nine times in ten, but another choice of orbitals often changes a share by 10 to 60% of itself, and typically moves a centre by 0.1 eV, or by 0.3 for an early metal's d and 0.7 for a metal's p."}, "notes": ["Our DFT code projects the states on free atoms' orbitals, made orthogonal by Löwdin's method, and our own script averages over energy, so counts and shares are approximate.", "A shell's centre is the mean energy of the middle 80% of its filled states, over all its element's atoms, and its marks are the means around their 10% and 90% points. Its count includes its share of the bonds, so a formally empty shell has one too.", "Energies are from the valence-band top, and states are counted down to −12 eV, or −17 for Nb 4d and Po 6p. A shell may have gaps between its marks, so its centre is a mean and needn't be a level. Weight in a distant band can pull a mark far out, and the centre too.", "The shares of the highest filled and the lowest empty state are means over any states that are degenerate with them. Those within 0.3 eV can differ, since a flatter band nearby can outweigh that state.", "The rest of the states lies in shells that aren't named, such as most elements' outer s, or in no orbital, as between the atoms. Most metals' empty p shells aren't projected on, so their neighbours' counts and shares take in part of that weight.", "These states are calculated without spin–orbit coupling, which would split Po 6p.", "The remaining notes are on the crystal's structure and ground state.", "Nearly all the compounds of Po from which the hull is built are copies of like elements' compounds, so a missing competing phase is likelier than usual.", "Without spin–orbit coupling, the gap in r²SCAN+rVV10 of a compound of Pb, Bi or Po can be far wider than the real one, as it is in PbTe and Bi₂Te₃.", "With spin–orbit coupling a gap in r²SCAN+rVV10 is usually too narrow, so it needn't be nearer the real one than the gap without."], "values": {"filled_shells": {"Nb 4d": {"electrons_per_atom": 4.3, "centre_eV": -2.58, "lower_mark_eV": -6.9, "upper_mark_eV": -0.7}, "H 1s": {"electrons_per_atom": 1.1, "centre_eV": -5.6, "lower_mark_eV": -6.5, "upper_mark_eV": -2.7}, "Po 6p": {"electrons_per_atom": 4.1, "centre_eV": -2.61, "lower_mark_eV": -5.1, "upper_mark_eV": -0.7}}, "shares_within_0.3_eV_of_the_valence_band_top_percent": {"Po 6p": 72, "Nb 4d": 24, "the rest": 3}, "shares_within_0.3_eV_of_the_conduction_band_bottom_percent": {"Nb 4d": 64, "Po 6p": 28, "H 1s": 1, "the rest": 7}, "shares_of_the_highest_filled_state_percent": {"Po 6p": 92, "Nb 4d": 4, "the rest": 4}, "shares_of_the_lowest_empty_state_percent": {"Nb 4d": 66, "Po 6p": 27, "the rest": 6}}, "structure": {"cell": {"a": 3.67, "c": 22.648}, "sites": [["Nb", "3a", 0, 0, 0], ["H", "3a", 0, 0, 0.333], ["Po", "3a", 0, 0, 0.5777], ["Po", "3a", 0, 0, 0.7555]], "relaxed_in": "r²SCAN+rVV10", "starting_structure": "a guess, made by putting other elements into another crystal's structure, with its cell estimated from like compounds, by learned potentials and a fit to DFT's volumes"}, "ground_state": {"method": "r²SCAN+rVV10", "program": "our DFT code", "energy_above_hull_meV_per_atom": 0, "magnetic_order": "none"}, "run_times": {"this_property": ["Our DFT code, r²SCAN+rVV10 single point with density of states (4 atoms, 9×9×9 k-mesh, 18×18×18 k-mesh for the density of states): 31 s on 16 vCPUs (Intel Xeon)."]}}